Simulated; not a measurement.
{"formula": "Na2Au2SeS", "space_group": "Amm2", "property": "Bader charges", "method": {"name": "r²SCAN, with Bader's analysis of the density", "program": "our DFT code", "known_error": "In our tests on over 100 crystals, our DFT code's and VASP's mean charges of an element differed by 0.01 e in the median, and by about 0.3 e at most, in perchlorates, where our DFT code's match a calculation with all the electrons."}, "notes": ["A Bader charge is not an oxidation state: in a salt it's usually smaller, and in an alloy it also counts how the atoms share the space.", "Our own script averages the atoms' charges, and gives any maximum of the density on a bond between two like atoms of a non-metal or metalloid to those atoms.", "The values leave out spin–orbit coupling.", "The remaining notes are on the crystal's structure and ground state.", "The gap in r²SCAN is typically 20 to 30% too narrow, by our tests."], "values": {"mean_charges_e": {"Na": 0.87, "Au": -0.15, "Se": -0.67, "S": -0.76}, "mean_basin_volumes_Å3": {"Na": 10.2, "Au": 31.8, "Se": 32.2, "S": 29.0}}, "structure": {"cell": {"a": 7.23, "b": 5.636, "c": 7.133}, "sites": [["Na", "2a", 0, 0, 0], ["Na", "2b", 0.5, 0, 0.263], ["Au", "4c", 0.2564, 0, 0.6401], ["Se", "2a", 0, 0, 0.419], ["S", "2b", 0.5, 0, 0.8504]], "relaxed_in": "r²SCAN", "starting_structure": "a calculated one from the Open Quantum Materials Database"}, "ground_state": {"method": "r²SCAN", "program": "our DFT code", "energy_above_hull_meV_per_atom": 27, "magnetic_order": "none"}, "run_times": {"this_property": ["Our DFT code, r²SCAN single point with Bader charges (6 atoms, 256 k-points): 18 s on 4 vCPUs (Intel Xeon)."]}}